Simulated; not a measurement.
{"formula": "Sc2RuGe2", "space_group": "C2/m", "property": "plasma frequency and Fermi velocity", "method": {"name": "r²SCAN", "program": "The DFT code and BoltzTraP2 26.3.1", "known_error": "In our tests on 28 metals, its plasma frequencies missed the measured ones by 13% in the median and were mostly too high, most of all in the magnets Fe and FeSn, at 1.7 and 2.6 times the measured."}, "notes": ["BoltzTraP2 interpolated the bands from 326 irreducible k-points. The sums over the Fermi surface are at 300 K, without spin–orbit coupling. The plasma frequency is Drude's, unscreened. All electrons are taken to have one mean free path λ, which isn't calculated. Correlations that make electrons heavier are left out."], "structure": {"cell": {"a": 10.231, "b": 4.137, "c": 9.623, "beta": 117.69}, "sites": [["Sc", "4i", 0.0002, 0, 0.3277], ["Sc", "4i", 0.18, 0, 0.1109], ["Ru", "4i", 0.2719, 0, 0.6321], ["Ge", "4i", 0.3595, 0, 0.4317], ["Ge", "4i", 0.4792, 0, 0.122]], "relaxed_in": "r²SCAN", "starting_structure": "a calculated one, made by putting other elements into a structure from the Materials Project or the Crystallography Open Database and relaxing it with the learned potential PET-OMat"}, "values": {"plasma_frequency_eV": 1.95, "rms_fermi_velocity_1e5_m_per_s": 2.17, "resistivity_times_mean_free_path_1e-16_ohm_m2": 31.3, "lowest_plasma_frequency_eV": 1.56, "highest_plasma_frequency_eV": 2.4, "resistivity_times_mean_free_path_along_best_axis_1e-16_ohm_m2": 20.3, "resistivity_times_mean_free_path_along_worst_axis_1e-16_ohm_m2": 49.4}, "ground_state": {"method": "r²SCAN", "program": "dft", "energy_above_hull_meV_per_atom": 40, "magnetic_order": "none"}, "notes_on_the_results": {"notes": ["The plasma frequency is 2.40 eV along b, 1.78 at 10° from the normal to the bc plane and 1.56 at 10° from c, with a root mean square of 1.95. On their own k-mesh, these sums have 0.56 states per eV and atom at the Fermi level.", "The resistivity times λ is 20.3 × 10⁻¹⁶ Ω m² along b, 37.7 at 12° from a and 49.4 at 12° from the normal to the ab plane, with a harmonic mean of 31.3.", "The remaining notes are on the crystal's structure and ground state.", "Another structure of this formula, one from Alexandria in space group P4/mbm, lies 20 meV per atom below the crystal."]}, "run_times": {"this_property": ["r²SCAN single point with band energies, 3 runs (10 atoms, 288 k-points): from 11 s (bands at 326 k-points) to 25 s (bands at 320 k-points) on 16 vCPUs, summing to 50 s.", "BoltzTraP2, band interpolation and Boltzmann transport, 2 runs (10 atoms, 7 bands): 3 s (134 irreducible k-points) and 4 s (326 irreducible k-points) on 4 vCPUs (AMD EPYC).", "Together these used 14 vCPU-minutes."]}}